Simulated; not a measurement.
{"formula": "ZrFeZn", "space_group": "Imma", "property": "plasma frequency and Fermi velocity", "method": {"name": "r²SCAN", "program": "The DFT code and BoltzTraP2 26.3.1", "known_error": "In our tests on 28 metals, its plasma frequencies missed the measured ones by 13% in the median and were mostly too high, most of all in the magnets Fe and FeSn, at 1.7 and 2.6 times the measured."}, "notes": ["BoltzTraP2 interpolated the bands from 865 irreducible k-points. The sums over the Fermi surface are at 300 K, without spin–orbit coupling. The plasma frequency is Drude's, unscreened. All electrons are taken to have one mean free path λ, which isn't calculated. Correlations that make electrons heavier are left out.", "These are the figures of the magnetic order that is given, and can change much with that order.", "The remaining notes are on the crystal's structure and ground state.", "r²SCAN puts the magnetic metals Cr, Fe and Co too low in energy beside many of their compounds, so one that has been made can seem unstable, most of all where that element is among its competing phases.", "r²SCAN can give a metal moments that are too large, or that the real one lacks, and can choose the wrong order."], "structure": {"cell": {"a": 5.062, "b": 5.127, "c": 7.315}, "sites": [["Zr", "4e", 0, 0.25, 0.621], ["Fe", "4c", 0.25, 0.25, 0.25], ["Zn", "4a", 0, 0, 0]], "relaxed_in": "r²SCAN", "starting_structure": "a calculated one from the Alexandria database"}, "values": {"plasma_frequency_eV": 3.86, "rms_fermi_velocity_1e5_m_per_s": 3.64, "resistivity_times_mean_free_path_1e-16_ohm_m2": 13.0, "lowest_plasma_frequency_eV": 3.48, "highest_plasma_frequency_eV": 4.14, "resistivity_times_mean_free_path_along_best_axis_1e-16_ohm_m2": 11.8, "resistivity_times_mean_free_path_along_worst_axis_1e-16_ohm_m2": 14.9, "spin_polarisation_of_current_percent": 34}, "ground_state": {"method": "r²SCAN", "program": "dft", "energy_above_hull_meV_per_atom": 106, "magnetic_order": "ferrimagnetic"}, "notes_on_the_results": {"notes": ["The plasma frequency is 4.14 eV along c, 3.93 along b and 3.48 along a, with a root mean square of 3.86.", "The resistivity times λ is 11.8 × 10⁻¹⁶ Ω m² along c, 12.5 along b and 14.9 along a, with a harmonic mean of 13.0.", "The mean plasma frequency is 3.16 eV for the majority spin and 2.22 eV for the minority spin, which add in squares. In these sums the two spins have 0.28 and 0.40 states per eV and atom, with root-mean-square velocities of 4.67 and 2.71 × 10⁵ m/s. With one relaxation time, the current's spin polarisation is 34%, in favour of the majority spin."]}, "run_times": {"this_property": ["r²SCAN single point with band energies, 5 runs (6 atoms, 1,024 k-points, spin-polarised): from 11 s (bands at 125 k-points) to 30 s (bands at 320 k-points) on 16 vCPUs, summing to 1.8 min.", "BoltzTraP2, band interpolation and Boltzmann transport, 3 runs (6 atoms, 9 bands): from 6 s (125 irreducible k-points) to 9 s (865 irreducible k-points) on 4 vCPUs (Intel Xeon), summing to 22 s.", "Together these used 29 vCPU-minutes."]}}